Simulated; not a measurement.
{"property": "capture of carriers at a defect's level", "host": "4H-SiC", "formula": "SiC", "space_group": "P6_3mc", "defect": "a vacancy of C next to an interstitial H", "symbol": "v_C–H_i", "level": "(0/-1)", "lies_on": "the quasi-cubic site of C", "series": ["Capture at the levels of v_C–H_i in 4H-SiC", "Capture at the (0/-1) level of v_C in 4H-SiC, alone and with a neighbouring defect", "Capture at the (0/-1) level of H_i in 4H-SiC, alone and with a neighbouring defect"], "method": "Every value is calculated by DFT, and not measured, in our plane-wave PAW DFT code. Each is under its method's name: the screened hybrid HSE06; DD-r²SCAN, which is r²SCAN with a share of 1/ε∞ = 0.151 of unscreened exact exchange; the middle-range hybrid HISS; or plain r²SCAN, whose gap is too narrow. The cell has 160 sites, on r²SCAN's lattice, with a shifted 2×2×2 k-mesh and smooth cutoffs centred on 480 eV (HSE06 and HISS) and 510 eV (DD-r²SCAN and r²SCAN). Each charge's start came from a search of many sites, shapes and spins in r²SCAN and HSE06, on an earlier build. HSE06 relaxed those starts. To find two states that a downhill path joins, one charge's structure is then given the other charge and relaxed. Each method relaxed both states at those spins, and followed each along the line through the minima, with closed shells kept unpolarised. Lower electronic states were searched for at both minima's structures, and not at the other points. The points take a looser SCF tolerance than the default, which moved a test's energy by under 0.2 meV. Where the carrier leaves its orbital on the defect, the difference of the two curves is extended as a straight line. Levels have Kumagai and Oba's correction (Phys. Rev. B 89, 195205), and count from that method's own band edges. The ions beyond the cell are added, as a second vibration that a point charge displaces, to the relaxation energies, Huang–Rhys factors, light, barriers and cross-sections. Cross-sections follow Alkauskas, Yan and Van de Walle (Phys. Rev. B 90, 075202), on each method's anharmonic curves. All take HSE06's electron–phonon coupling with the bands within 26 meV of the edge, uncorrected for the cell's charge, and a point charge's Sommerfeld factor at HSE06's harmonic mean mass. That analysis is by our own code. There is no spin–orbit coupling, dispersion term, vibrational entropy or narrowing of the gap by vibrations.", "lab_check": {"result": "This kind missed most of the marks that were set before it was compared with measurements. Only its levels passed. The figures are HSE06's, mostly for Si, Ge and GaN, and no gate oxide or silicon nitride was checked.", "levels": "Passed in HSE06 and DD-r²SCAN, and missed in the other two. 55 of 57 were found, and missed by 0.13 eV on average (10% of the gap), and by up to 0.67. DD-r²SCAN's missed by 0.13, HISS's by 0.18 and r²SCAN's by 0.28. Differences within a host missed by 0.14 eV, which is 90% of their mean size, though those over 0.2 eV had the right sign in 93% of pairs. The only three in oxides (Ga₂O₃ and ZnO) were all about 0.4 eV too shallow (34 to 71% of their depth). HSE06's gaps of GaN and AlN are 8% too narrow, and the other hybrids' 5 to 16% too wide. Oxides' gaps may be further off.", "relaxation_energies": "Missed. 20 were too large by 0.17 eV on average (53% of the measured mean), as an offset and not a factor, and the other hybrids' were larger still. In GaN about 0.07 eV of that comes from how the measured ones are defined. Changes within a host were good to 28%, and those over 0.1 eV had the right sign in 96% of pairs. Ten phonon energies were 37% too low, largely as they leave out the ions beyond the cell.", "light": "Missed. All 16 energies were too low, by 0.45 eV on average (17%; DD-r²SCAN's missed by 12% and HISS's by 11%) and by up to 1.3 in ZnO, though changes over 0.2 eV within a host all had the right sign. Ten widths in GaN were within 11% on average, but their order was unreliable.", "cross_sections": "Missed badly. 30 of 44 got a value. The 16 that release under three times their relaxation energy were off by a median factor of 10, and by up to 10⁵. The other 14 were off by a median factor of about 6,000, and by up to 10¹⁰ or more, nearly all too low, as were all 7 at attractive centres.", "barriers": "Missed. The cross-sections' own had a value for only 11, which missed by 0.02 eV on average, or as much as their size. Of the 16 classical barriers on the curves, 8 were under 0.1 eV, and the rest were 0.12 to 2.3 eV. So a high barrier or a small cross-section here doesn't show that the real capture is slow."}, "known_error": "A random sample, of 69 levels of 25 defects, was repeated in HSE06 in a cell about twice as large, at one k-point. In gaps over 2 eV the levels moved by 0.3% of the gap on average, the relaxation energies by 1.5% of their mean and the barriers by 5% of theirs. In narrower gaps those were 1.3%, 7% and 27%, the last mostly in a few cases. Cross-sections typically moved under twofold, but at worst by over 10⁵ (in Ge). By the later, fuller set of those repeats, about one in nine distances between the minima, and one in seven Huang–Rhys factors, moved by 10% or more. Searching 26 crossings in all coordinates changed their barriers by about 20% of their mean, and lowered 5 by over 0.1 eV. In a small cell, VASP's HSE06 repeated 172 sums of the two relaxation energies to 0.3% of their mean in the wider gaps, and to 0.5% in the narrower. In one more it ended in another electronic state, and was 55% higher. A barrier that rests on an extended curve is rough. Searching 61 defects again, with three times the random moves, found a lower state at 7 of their 183 stable charges (4%).", "definitions": "Q is the mass-weighted distance along the straight line from the higher charge's minimum (x = 0) to the lower's (x = 1). A charge's relaxation energy is its energy at the other's structure above its own minimum. Its phonon energy is from the cell's curvature along Q about that minimum, and its Huang–Rhys factor counts the phonons in its relaxation. A barrier on the curves is the least classical energy at which the two states meet, with the carrier at its band's edge. Tunnelling or a crossing off the line can make a real activation energy far lower, and a repulsive centre's field adds to it. Marcus's is (released − λ)²/4λ, for the mean relaxation energy λ, where the two are within twofold. A capture is inverted if it releases more than the final charge's relaxation energy. Light's energies are vertical ones, between the level and that band's edge. They're given where they lie in the gap and both charges keep the carrier on the defect, and don't show that it glows. A width is at half height, for a Gaussian. It takes one vibration along the line for all those in the cell, and so is narrower than they would give wherever soft and stiff ones both take part. A cross-section is for direct capture by many phonons alone, into one final structure, and is the coefficient over √(3kT/m), with the density-of-states mass. It leaves out capture through excited or hydrogen-like states, other vibrations, Auger capture and light, so a real one can be far larger. The carrier is taken to be in its band, though many oxides trap holes by themselves. A host's atom between the sites, with an empty site beside it, has sometimes just swung aside by about 1 Å, with its bonds whole. A small v is a vacancy.", "notes_with_values_in_HSE06_unless_they_name_another_method": ["Some of these results are doubtful; see the notes after them."], "band_gap_eV": {"HSE06": 3.14, "DD-r²SCAN": 3.5, "HISS": 3.68, "r²SCAN": 2.61}, "level_above_valence_band_eV": {"HSE06": 2.6, "DD-r²SCAN": 2.82, "HISS": 3.03, "r²SCAN": 2.23}, "distance_between_the_minima_u½Å": {"HSE06": 1.21, "DD-r²SCAN": 1.29, "HISS": 2.21, "r²SCAN": 1.4}, "longest_move_of_an_atom_Å": {"HSE06": 0.13, "DD-r²SCAN": 0.13, "HISS": 0.29, "r²SCAN": 0.14}, "part_of_each_relaxation_energy_from_ions_beyond_the_cell_eV": 0.09, "states": [{"charge": 0, "net_spin_μB": 1, "structure_in_HSE06": "One H lies between the sites, with 2 Si at 1.57 to 1.74 Å. A 4-fold site of C is empty, 0.90 Å from the H.", "relaxation_energy_eV": {"HSE06": 0.46, "DD-r²SCAN": 0.49, "HISS": 0.71, "r²SCAN": 0.48}, "phonon_energy_meV": {"HSE06": 45, "DD-r²SCAN": 44, "HISS": 37, "r²SCAN": 40}, "Huang_Rhys_factor": {"HSE06": 8.8, "DD-r²SCAN": 9.8, "HISS": 17.0, "r²SCAN": 11.0}}, {"charge": -1, "net_spin_μB": 0, "structure_in_HSE06": "One H lies between the sites, with 2 Si at 1.62 to 1.65 Å. A 4-fold site of C is empty, 0.85 Å from the H. Of the host's other atoms, these have drawn together: Si–Si from 3.08 to 2.57 Å.", "relaxation_energy_eV": {"HSE06": 0.41, "DD-r²SCAN": 0.43, "HISS": 0.48, "r²SCAN": 0.39}, "phonon_energy_meV": {"HSE06": 45, "DD-r²SCAN": 44, "HISS": 34, "r²SCAN": 39}, "Huang_Rhys_factor": {"HSE06": 7.9, "DD-r²SCAN": 8.6, "HISS": 12.0, "r²SCAN": 8.6}}], "electron_capture": {"reaction": "v_C–H_i(0) + e⁻ → v_C–H_i(-1)", "centre": "neutral", "energy_released_eV": {"HSE06": 0.54, "DD-r²SCAN": 0.68, "HISS": 0.65, "r²SCAN": 0.38}, "barrier_on_the_curves_eV": {"HSE06": 0.01, "DD-r²SCAN": 0.05, "HISS": 0.04, "r²SCAN": 0.0}, "Marcus's_barrier_eV": {"HSE06": 0.01, "DD-r²SCAN": 0.03, "HISS": 0.0, "r²SCAN": 0.0}, "emitted_light_eV": {"HSE06": 0.12, "DD-r²SCAN": 0.25, "HISS": 0.17}, "absorbed_light_that_frees_the_carrier_eV": {"HSE06": 0.99, "DD-r²SCAN": 1.17, "HISS": 1.36, "r²SCAN": 0.86}, "direct_multiphonon_cross_section_at_300_K_cm²": {"HSE06": 1.4e-15, "DD-r²SCAN": 8.4e-16, "r²SCAN": 2.5e-15}, "its_range_among_the_hybrids_in_decades": 0.2, "in_HSE06": {"coupling_eV_per_u½Å": 0.024, "coupling_taken_at": "v_C–H_i(-1)", "Sommerfeld_factor_at_300_K": 1.0, "coefficient_at_300_K_cm³_per_s": 2.8e-08, "cross_section_cm²": {"150 K": 1.9e-15, "450 K": 1.2e-15}, "its_activation_energy_near_300_K_eV": -0.01}}, "hole_capture": {"reaction": "v_C–H_i(-1) + h⁺ → v_C–H_i(0)", "centre": "attractive", "energy_released_eV": {"HSE06": 2.6, "DD-r²SCAN": 2.82, "HISS": 3.03, "r²SCAN": 2.23}, "barrier_rests_on_an_extended_curve_in": "HSE06, DD-r²SCAN, HISS and r²SCAN", "barrier_on_the_curves_eV": {"HSE06": "over 2.5", "DD-r²SCAN": "over 2.5", "HISS": "over 2.5"}, "Marcus's_barrier_eV": {"HSE06": "over 2.5", "DD-r²SCAN": "over 2.5", "HISS": 2.5, "r²SCAN": 1.84}, "emitted_light_eV": {"HSE06": 2.15, "DD-r²SCAN": 2.33, "HISS": 2.32, "r²SCAN": 1.75}, "its_width_at_0_K_eV": {"HSE06": 0.4, "DD-r²SCAN": 0.41, "HISS": 0.39, "r²SCAN": 0.4}, "absorbed_light_that_frees_the_carrier_eV": {"HSE06": 3.02, "DD-r²SCAN": 3.25, "HISS": 3.51}, "doubts_on_the_cross_section": "In HSE06 the capture releases over three times its relaxation energy, where one vibration gives far too little, and other routes usually take over. An attractive centre often captures much faster through its hydrogen-like states.", "direct_multiphonon_cross_section_at_300_K_cm²": {"HSE06": "under 1e-24", "DD-r²SCAN": "under 1e-24", "r²SCAN": 2.9e-23}, "in_HSE06": {"coupling_eV_per_u½Å": 0.029, "coupling_taken_at": "v_C–H_i(0)", "Sommerfeld_factor_at_300_K": 13.0}}, "agreement_between_methods": {"the_level_lies": {"in the gap's upper half": "HSE06, DD-r²SCAN, HISS and r²SCAN"}, "the_lower_barrier_on_the_curves_is": {"the electron's": "HSE06, DD-r²SCAN, HISS and r²SCAN"}, "the_electron's_capture_is": {"inverted": "HSE06, DD-r²SCAN and HISS", "not inverted": "r²SCAN"}, "the_hole's_capture_is": {"inverted": "HSE06, DD-r²SCAN, HISS and r²SCAN"}, "range_of_λ_among_the_hybrids_as_percent_of_its_mean": 32}, "atoms_in_HSE06": {"orbital_that_takes_the_carrier": "By Löwdin's projections at x = 0.5 and one k-point, which can make like atoms differ, it has 33% on Si2 (mostly p) and 22% on Si1 (mostly p), and 5% on the half of the atoms that is furthest from the defect.", "bonds_and_near_distances_that_change_most_Å_from_0_to_-1": ["Si1–Si4 3.227 → 3.036", "Si3–Si1 3.224 → 3.050", "Si3–Si4 2.705 → 2.572", "Si3–Si2 3.133 → 3.008", "Si2–H1 1.740 → 1.649", "Si1–H1 1.570 → 1.620", "C1–Si1 1.859 → 1.904", "Si5–C3 1.906 → 1.867", "Si2–C2 1.875 → 1.913"], "shortest_distances_between_a_vacancy's_neighbours_Å": ["Si–Si 2.70 → 2.57 (3.08 in the perfect crystal)", "Si–Si 3.13 → 3.01 (3.08 in the perfect crystal)", "Si–Si 3.15 → 3.06 (3.08 in the perfect crystal)", "Si–Si 3.23 → 3.04 (3.08 in the perfect crystal)", "Si–Si 3.22 → 3.05 (3.08 in the perfect crystal)", "Si–Si 3.26 → 3.23 (3.08 in the perfect crystal)"], "columns": "atom | place at x = 0, in Å from the defect's middle | move to x = 1, in Å | moments at x = 0 and 1, in μB | Bader charges likewise", "nearest_atoms": ["H1 | -0.29 0.17 -0.30 | -0.02 0.00 0.10 | 0.04 0.00 | -0.78 -0.73", "Si2 | -1.33 0.77 0.96 | 0.04 -0.04 0.04 | 0.27 0.00 | 2.35 2.20", "Si3 | 0.44 -1.81 1.00 | -0.01 0.09 -0.03 | 0.06 0.00 | 2.07 2.01", "Si4 | 1.80 0.53 0.99 | -0.06 -0.04 -0.05 | 0.06 0.00 | 2.06 2.00", "C1 | -1.28 -1.06 -2.28 | 0.03 0.01 0.01 | 0.01 0.00 | -2.87 -2.85", "C2 | -1.27 2.52 0.29 | -0.01 0.00 0.01 | 0.02 0.00 | -2.85 -2.86", "C3 | 1.82 -1.05 -2.21 | 0.05 -0.03 -0.05 | 0.04 0.00 | -2.85 -2.88", "Si5 | 1.83 -1.05 -4.12 | 0.01 -0.01 -0.01 | 0.01 0.00 | 2.85 2.85"]}, "curves_in_HSE06": {"columns": "x | Q in u½Å | the cell's energy in eV above its own minimum, of v_C–H_i(0) | of v_C–H_i(-1). Brackets mark a point that the curve leaves out, as one charge's electrons are changing their state there or before it, and a dash one that wasn't obtained.", "points": ["-2.81 | -3.39 | 2.583 | –", "-2.03 | -2.45 | 1.388 | (2.410)", "-1.31 | -1.58 | 0.591 | (1.511)", "-0.62 | -0.75 | 0.136 | 0.803", "0.00 | 0.00 | 0.000 | 0.326", "0.25 | 0.30 | 0.023 | 0.188", "0.50 | 0.60 | 0.091 | 0.086", "0.75 | 0.90 | 0.205 | 0.022", "1.00 | 1.21 | 0.367 | 0.000", "1.64 | 1.97 | 0.995 | 0.153", "2.25 | 2.71 | 1.886 | 0.619", "2.84 | 3.43 | 3.020 | 1.418", "3.45 | 4.15 | (4.447) | 2.620"]}, "host_crystal": {"primitive_cell_Å": ["3.0779 0.0000 0.0000", "-1.5390 2.6655 0.0000", "0.0000 0.0000 10.0772"], "supercell_matrix": [[0, 4, 0], [2, -1, -1], [-5, -2, 0]], "nearest_image_Å": 12.3, "means_over_directions_in_r²SCAN": {"optical_permittivity": 6.64, "static_permittivity": 10.0, "mean_longitudinal_optical_phonon_meV": 121}, "masses_of_one_band_and_valley_in_HSE06": {"electron": {"density_of_states": 0.35, "harmonic_mean": 0.34}, "hole": {"density_of_states": 1.6, "harmonic_mean": 0.68}}}, "notes_on_the_results": {"notes_with_values_in_HSE06_unless_they_name_another_method": ["In HISS an atom ended over 0.25 Å from its start, so the values are for another structure than HSE06's."]}, "run_times": ["HSE06 relaxation and search for lower electronic states in our DFT code, 3 runs (160 atoms): 26 to 35 s each on one H100.", "HSE06 in our DFT code: both charges' relaxations, the points of both curves, and the searches for lower electronic states (160 atoms): 205 s on one H100.", "HSE06 relaxation of the perfect supercell, and band edges in the primitive cell, in our DFT code (160 atoms): 14 s on one H200.", "HSE06 electron–phonon couplings with the band edges in our DFT code (160 atoms): 143 s on one H100.", "DD-r²SCAN in our DFT code: both charges' relaxations, the points of both curves, and the searches for lower electronic states (160 atoms): 320 s on one H100.", "DD-r²SCAN relaxation of the perfect supercell, and band edges in the primitive cell, in our DFT code (160 atoms): 15 s on one H200.", "HISS in our DFT code: both charges' relaxations, the points of both curves, and the searches for lower electronic states (160 atoms): 256 s on one H100.", "HISS relaxation of the perfect supercell, and band edges in the primitive cell, in our DFT code (160 atoms): 38 s on one H200.", "r²SCAN in our DFT code: both charges' relaxations, the points of both curves, and the searches for lower electronic states (160 atoms): 1,567 s on 32 vCPUs (Intel Xeon 6975P-C).", "r²SCAN relaxation of the perfect supercell, and band edges in the primitive cell, in our DFT code (160 atoms): 17 s on 32 vCPUs (AMD EPYC)."]}